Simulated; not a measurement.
{"formula": "Mg2CdZn2Te5", "space_group": "I-4m2", "property": "surface energy and band edges", "of": {"face": "(1 0 1)", "terminations": ["Cd, with Te at 0.24 Å beneath it as cut", "Te, with Mg at 0.23 Å and Te at 0.92 Å beneath it as cut"]}, "method": {"name": "r²SCAN+rVV10 on a slab", "program": "dft"}, "notes": ["The cut breaks 2.8 Mg–Te (2.77 to 2.78 Å), 2.8 Zn–Te (2.66 Å) and 1.4 Cd–Te (2.81 Å) bonds per nm², for the two new faces together.", "The slab's two sides differ, so its energy and stress are their means, and any pair of numbers is in the order of the terminations.", "The slab is bare and stoichiometric. A learned potential (PET-OMat) chose its cut.", "The values leave out spin–orbit coupling.", "The remaining notes are on the crystal's structure and ground state.", "The gap in r²SCAN+rVV10 is typically 20 to 30% too narrow, by our tests.", "With spin–orbit coupling a gap in r²SCAN+rVV10 is usually too narrow, so it needn't be nearer the real one than the gap without."], "caution": "Some of these results are doubtful; see the notes after them.", "values": {"mean_surface_energy_J_per_m2": null, "ionisation_energy_eV": null, "electron_affinity_eV": null}, "structure": {"cell": {"a": 4.446, "c": 31.845}, "sites": [["Mg", "4e", 0, 0, 0.1979], ["Cd", "2a", 0, 0, 0], ["Zn", "4e", 0, 0, 0.4005], ["Te", "2c", 0, 0.5, 0.25], ["Te", "4f", 0, 0.5, 0.0538], ["Te", "4f", 0, 0.5, 0.6456]], "relaxed_in": "r²SCAN+rVV10", "starting_structure": "a calculated one, made by putting other elements into a structure from the Materials Project or the Crystallography Open Database and relaxing it with the learned potential PET-OMat", "slab": {"atoms": 50, "thickness_A": 22.0, "surface_cell": {"a": 4.45, "b": 16.23, "gamma": 97.9}}}, "ground_state": {"method": "r²SCAN+rVV10", "program": "dft", "energy_above_hull_meV_per_atom": 15, "magnetic_order": "none"}, "notes_on_the_results": {"notes": ["As cut, the slab has an electric field inside, from a polar cut or from charge that passes between its sides, and it wasn't relaxed. Another termination of this face needn't have one. Such a field tilts a slab's levels, and makes its energy depend on its thickness. So its figures are unreliable, and none is given as a value."], "on_the_method": {"known_error": "None applies, since it gives no value."}}, "run_times": {"this_property": ["The learned potential PET-OMat, first guess at the structure, which DFT may not use (10 atoms): 10 s on 4 vCPUs (AMD EPYC).", "The learned potential PET-OMat, screening and relaxations of candidate slabs, 4 runs (at most 128 atoms): from 31 s (1 face) to 4.1 min (14 faces) on 16 vCPUs (Intel Xeon), summing to 6.3 min.", "r²SCAN+rVV10 relaxation in a fixed cell, 8 runs (cell with vacuum): from 17 s (20 atoms, 9 k-points, 5 steps) to 2.6 min (80 atoms, 4 k-points, 5 steps) on 16 vCPUs (AMD EPYC), summing to 8.1 min.", "r²SCAN+rVV10 single point, 15 runs: from 18 s (20 atoms, 16 k-points, cell with vacuum) to 3.9 min (50 atoms, 52 k-points, cell with vacuum) on 16 vCPUs (AMD EPYC), summing to 18 min.", "r²SCAN+rVV10 single point, 7 runs: from 20 s (10 atoms, 44 k-points) to 48 s (20 atoms, 16 k-points, cell with vacuum) on 4 vCPUs (AMD EPYC), summing to 3.4 min.", "r²SCAN+rVV10 single point with band energies, 4 runs (cell with vacuum): from 44 s (40 atoms, 16 k-points, bands at 13 k-points) to 4.7 min (80 atoms, 5 k-points, bands at 15 k-points) on 16 vCPUs (AMD EPYC), summing to 9.8 min.", "r²SCAN+rVV10 single point with band energies (10 atoms, 25 k-points, bands at 1 k-point): 10 s on 4 vCPUs (AMD EPYC).", "HSE06 single point with band energies (10 atoms, 25 k-points, bands at 1 k-point): 26 s on 16 vCPUs (AMD EPYC).", "HSE06 single point (50 atoms, 2 k-points, cell with vacuum): 37 min on 32 vCPUs (AMD EPYC).", "HSE06 single point, 3 runs (cell with vacuum): from 4.4 min (20 atoms, 4 k-points) to 47 min (50 atoms, 3 k-points) on 16 vCPUs (AMD EPYC), summing to 56 min.", "Together these used 46 vCPU-hours.", "These runs were for 6 cuts of its faces together."]}}